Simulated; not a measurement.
{"title": "H* + H* → H₂(g), at neighbouring atoms of two dimers in one row (Si–H and Si–H) on Si(001)-2×1, with one P atom as the first atom's partner in its dimer", "sort": "recombinative desorption", "process": "epitaxy on Si from the vapour, or its doping, pretreatment or contamination", "equation": "H* + H* → H₂(g)", "surface": "Si(001)-2×1, with one P atom as the first atom's partner in its dimer: rows of dimers, eight to a cell. It is clean but for the reacting site. The site is neighbouring atoms of two dimers in one row (Si and Si), which each bear H. In the equation, * marks a group on the surface.", "series": [{"series": "recombinative desorption, as a guest atom changes (reaction: H* + H* → H₂(g); crystal: Si; face: (001)-2×1; cover of the other sites: none; at neighbouring atoms of two dimers in one row (Si–H and Si–H))", "what_changes": "a guest atom", "here": "with one P atom as the first atom's partner in its dimer"}, {"series": "recombinative desorption, as the reaction changes (crystal: Si; face: (001)-2×1; cover of the other sites: none; site: neighbouring atoms of two dimers in one row; a guest atom: with one P atom as the first atom's partner in its dimer)", "what_changes": "the reaction", "here": "H* + H* → H₂(g), at neighbouring atoms of two dimers in one row (Si–H and Si–H)"}, {"series": "recombinative desorption, as the crystal changes (reaction: H* + H* → H₂(g); face: (001)-2×1; cover of the other sites: none; site: neighbouring atoms of two dimers in one row; a guest atom: with one P atom as the first atom's partner in its dimer)", "what_changes": "the crystal", "here": "Si, at neighbouring atoms of two dimers in one row (Si–H and Si–H)"}, {"series": "recombinative desorption, as the cover of the other sites changes (reaction: H* + H* → H₂(g); crystal: Si; face: (001)-2×1; a guest atom: with one P atom as the first atom's partner in its dimer; at neighbouring atoms of two dimers in one row (Si–H and Si–H))", "what_changes": "the cover of the other sites", "here": "none"}], "method": {"slab": "The slab has 7 atomic layers, and was built at the bulk's r²SCAN+rVV10 lattice constants. Its lowest two layers are held, as is the underside's ending of H. The top's reconstruction and cover were chosen, and weren't tested against others. For this record DFT relaxed all but the 64 held atoms of the slab's 146 (Si₁₁₁PH₃₄), in a periodic cell of 15.37 by 15.37 Å at 90° (2.36 nm²) that is 22.5 Å high.", "dft": "Plane-wave PAW DFT in our DFT code, with a cutoff of 510 eV (around which the plane waves fade out), the single k-point (0.25, 0.25), Gaussian smearing of 0.02 eV and a dipole correction. Each gas is one molecule in a box, at the same cutoff. Structures were converged on r²SCAN+rVV10's own forces, to 0.03 eV/Å unless a doubt says otherwise, by our optimiser, in which a learned potential only chooses the next point. Each energy is then a single point with a search for lower electronic states, magnetic ones included. The values in HSE06-D3(BJ), rev-vdW-DF2 and RPBE are such single points on r²SCAN+rVV10's structures, and not those methods' own minima or saddles. RPBE has no dispersion term, so can put a state that dispersion binds, as it does a large adsorbed molecule, far too high.", "search": "Paths were searched with the potential PET-MAD (PET-MAD-S 1.6, learned from r²SCAN without spin), with D3(BJ) added. From 1 choice of reacting atoms it relaxed 95 poses with the bonds half made, tried to climb from 1 of them to saddles, and drove the bonds from 10 other starts, and found 11 paths, repeats included. One of the lowest paths was then tried in DFT. Each saddle has a negative curvature in DFT, and was followed down on both sides. A lower path, or another reaction altogether, may exist.", "zero_point_terms": "They are harmonic, from the vibrations of 9 atoms at and around the reacting bonds, with all the others held. Each is for r²SCAN+rVV10's own states, and needn't suit a method whose value is between others.", "warnings": "The optimiser's points go through the program's interface for dynamics, which can warn of a trajectory's energy whenever the search jumps to an unrelated structure. A real change of electronic state at a given structure shows against its single point, and is then listed as a doubt."}, "known_errors": ["This sort of step missed our check against measurements. Against 6 measured barriers to the desorption of H₂ from Si, Ge and diamond, and of HCl and HBr from Ge, with zero-point terms added and the lowest of our mechanisms for each, r²SCAN+rVV10 was off by 0.33 eV on average (15% of their mean size), and too high in 4. On the same structures the error was 0.34 eV (15%) in HSE06-D3(BJ), 0.43 eV (19%) in rev-vdW-DF2, 0.49 eV (21%) in RPBE. Of 8 differences over 0.3 eV between those cases, r²SCAN+rVV10 had the right sign in 8, and was off by 0.63 eV (39%) on average. Most of the references rest on desorption peaks with an assumed prefactor, and are uncertain by about 15%. The largest misses, on diamond, are each for one mechanism. ", "In 94 random steps of this kind, a second search with two to four times the tries found a path more than 0.1 eV lower, or one with no barrier, in 6, where barriers averaged 1.0 eV. Six slower ones hadn't ended, and neither search can find a mechanism that wasn't among its routes.", "On our structures, mostly of non-metals, VASP's single points repeated 133 of r²SCAN+rVV10's barriers to 0.008 eV on average (1% of their mean size), and 159 reaction energies to 0.012 eV (1%). A finer k-mesh moved such values by under 0.01 eV on average (under 1%), and by 0.17 eV at most.", "Energies are electronic ones, extrapolated to no smearing, with no zero-point, thermal or entropy terms and no spin–orbit coupling. They hold for this slab and coverage, and the slab's size wasn't varied for this case."], "doubts": ["Some of these results are doubtful; see the notes after them."], "reacting_bonds": {"site_and_mechanism": "the two groups join and leave", "bonds_to_form": ["H145–H146"], "bonds_to_break": ["Si11–H145", "Si15–H146"]}, "outcome": "One saddle was found on the path.", "values": [{"quantity": "barrier", "definition": "The energy of the saddle less that of the surface before the step.", "eV": {"r²SCAN+rVV10": 2.26, "HSE06-D3(BJ)": 2.23, "rev-vdW-DF2": 1.99, "RPBE": 2.04}, "agreement": "The slab's 3 methods with dispersion span 0.27 eV, or 12% of r²SCAN+rVV10's value.", "zero_point_term_to_add_eV": {"r²SCAN+rVV10": -0.1}}, {"quantity": "reverse barrier", "definition": "The energy of the saddle less that of the path's end.", "eV": {"r²SCAN+rVV10": 0.12, "HSE06-D3(BJ)": 0.14, "rev-vdW-DF2": 0.18, "RPBE": 0.26}, "agreement": "The slab's 3 methods with dispersion span 0.06 eV, or 50% of r²SCAN+rVV10's value.", "zero_point_term_to_add_eV": {"r²SCAN+rVV10": 0.02}}, {"quantity": "reaction energy", "definition": "The energy of the products apart less that of the surface before the step. It's negative where the step releases energy. The surface after is the lowest of 3 relaxed forms.", "eV": {"r²SCAN+rVV10": 2.12, "HSE06-D3(BJ)": 2.09, "rev-vdW-DF2": 1.85, "RPBE": 1.73}, "agreement": "The slab's 3 methods with dispersion agree on the sign, and span 0.27 eV, or 13% of r²SCAN+rVV10's value. RPBE, without dispersion, has the same sign as r²SCAN+rVV10.", "zero_point_term_to_add_eV": {"r²SCAN+rVV10": -0.17}}, {"quantity": "reaction energy before anything leaves", "definition": "The energy of the path's end less that of the surface before the step.", "eV": {"r²SCAN+rVV10": 2.14, "HSE06-D3(BJ)": 2.09, "rev-vdW-DF2": 1.81, "RPBE": 1.78}, "agreement": "The slab's 3 methods with dispersion agree on the sign, and span 0.33 eV, or 15% of r²SCAN+rVV10's value. RPBE, without dispersion, has the same sign as r²SCAN+rVV10.", "zero_point_term_to_add_eV": {"r²SCAN+rVV10": -0.12}}, {"quantity": "desorption energy of what leaves", "definition": "The energy of the products apart less that of the path's end. It includes the surface's relaxation afterwards, and no barrier to it was searched for.", "eV": {"r²SCAN+rVV10": -0.02, "HSE06-D3(BJ)": 0.01, "rev-vdW-DF2": 0.05, "RPBE": -0.04}, "agreement": "The slab's 3 methods with dispersion lie on both sides of zero, and span 0.07 eV.", "zero_point_term_to_add_eV": {"r²SCAN+rVV10": -0.05}}], "rate_constants": {"about": "log₁₀ of rates in s⁻¹ over one saddle at one site, by harmonic transition-state theory. Each takes its method's energies, and r²SCAN+rVV10's quantum vibrations of the atoms that the zero-point terms cover, with those under 50 cm⁻¹ raised to that. The spread is that of the methods with dispersion. It isn't the whole error, since tunnelling, other paths, anharmonic motion and the other atoms' entropy are left out. None is given where a barrier is too low for the theory, or from a molecule that the method binds by under 3kT. They haven't been checked against measurements, and aren't rates of growth or etching.", "tables": [{"of": "From the surface before the step over the saddle.", "rates": [{"celsius": 400, "log10_per_second": {"r²SCAN+rVV10": -2.5, "HSE06-D3(BJ)": -2.2, "rev-vdW-DF2": -0.5, "RPBE": -0.8}, "spread_in_decades": 2.0}, {"celsius": 600, "log10_per_second": {"r²SCAN+rVV10": 1.4, "HSE06-D3(BJ)": 1.5, "rev-vdW-DF2": 2.9, "RPBE": 2.6}, "spread_in_decades": 1.5}, {"celsius": 800, "log10_per_second": {"r²SCAN+rVV10": 3.8, "HSE06-D3(BJ)": 3.9, "rev-vdW-DF2": 5.0, "RPBE": 4.8}, "spread_in_decades": 1.2}, {"celsius": 1000, "log10_per_second": {"r²SCAN+rVV10": 5.4, "HSE06-D3(BJ)": 5.6, "rev-vdW-DF2": 6.5, "RPBE": 6.3}, "spread_in_decades": 1.1}]}]}, "notes": ["HSE06-D3(BJ)'s values are less sure, since the program warned of the surface before the step, the saddle, the path's end and the surface after the step (dispersion reference change, gap may close)."], "states": {"about": "All of these are r²SCAN+rVV10's, unless a key names another method. An atom's number is its place in the cell, and a bonded neighbour is any atom within about 1.3 times the sum of the covalent radii, which at a saddle can be a mere contact. Energies count from the surface before the step, with any arriving gas far away. An imaginary wavenumber is from DFT's curvature along a direction that the optimiser's model gave, so its size is a lower limit. Stiff vibrations are the harmonic ones above 1300 cm⁻¹, of the atoms around the reacting bonds alone. Bader's charges are left out where their basins were doubtful, and on a slab with covalent bonds between like atoms, where their signs can mislead. Löwdin's are on another scale, and are too positive by the electrons that their orbitals miss, as their mean shows. Atoms' moments are Hirshfeld's. A slab's gap and edges are those of the whole thin slab at its k-points, surface states and underside included, so they aren't the material's own. Those points omit Γ, so they can overstate even the slab's gap, and serve only to compare states. Where a molecule has no bound empty level, its LUMO is a state of its box. The dipole is the whole cell's, and is positive where its positive end is on top.", "in_order": [{"state": "the surface before the step", "is": "a minimum", "energy_eV": 0.0, "lengths_Å": {"H145–H146": 3.83, "Si11–H145": 1.49, "Si15–H146": 1.49}, "stiff_vibrations_per_cm": [2168, 2171], "bonded_neighbours_Å": {"Si11": "H145 1.49, P12 2.35, Si27 2.36, Si23 2.37", "Si15": "H146 1.49, Si27 2.36, Si31 2.36, Si16 2.39", "H145": "Si11 1.49", "H146": "Si15 1.49"}, "loewdin_charges_e": {"Si11": 0.26, "Si15": 0.17, "H145": -0.04, "H146": -0.04, "mean of all atoms": 0.04}, "moments_muB": {"cell": 1.0, "Si16": 0.59}, "gap_eV": {"r²SCAN+rVV10": 0.58, "HSE06-D3(BJ)": 0.94}, "band_edges_from_the_vacuum_eV": {"r²SCAN+rVV10": {"highest_filled": -5.26, "lowest_empty": -4.68}, "HSE06-D3(BJ)": {"highest_filled": -5.41, "lowest_empty": -4.47}}, "dipole_e_Å": -0.28}, {"state": "the path's start", "is": "a minimum", "energy_eV": 0.0, "lengths_Å": {"H145–H146": 3.82, "Si11–H145": 1.49, "Si15–H146": 1.49}}, {"state": "the saddle", "is": "a saddle", "energy_eV": 2.26, "lengths_Å": {"H145–H146": 0.8, "Si11–H145": 2.25, "Si15–H146": 2.28}, "angles_deg": {"Si11–H145–H146": 130, "Si15–H146–H145": 131}, "imaginary_wavenumber_per_cm": 172, "stiff_vibrations_per_cm": [3219], "bonded_neighbours_Å": {"Si11": "P12 2.31, Si27 2.32, Si23 2.36", "Si15": "Si27 2.34, Si16 2.36, Si31 2.37", "H145": "H146 0.80", "H146": "H145 0.80"}, "loewdin_charges_e": {"Si11": 0.2, "Si15": -0.04, "H145": 0.01, "H146": 0.03, "mean of all atoms": 0.04}, "moments_muB": {"cell": 1.0, "Si16": 0.52, "Si11": 0.14}, "gap_eV": {"r²SCAN+rVV10": 0.46, "HSE06-D3(BJ)": 0.76}, "dipole_e_Å": -0.29}, {"state": "the path's end", "is": "a minimum", "energy_eV": 2.14, "lengths_Å": {"H145–H146": 0.75, "Si11–H145": 3.37, "Si15–H146": 3.18}, "stiff_vibrations_per_cm": [4359], "bonded_neighbours_Å": {"Si11": "P12 2.29, Si27 2.32, Si23 2.32", "Si15": "Si16 2.32, Si27 2.37, Si31 2.38", "H145": "H146 0.75", "H146": "H145 0.75"}, "loewdin_charges_e": {"Si11": 0.21, "Si15": -0.13, "H145": 0.04, "H146": 0.03, "mean of all atoms": 0.04}, "moments_muB": {"cell": 1.0, "Si11": 0.33, "Si16": 0.14, "Si8": 0.12}, "gap_eV": {"r²SCAN+rVV10": 0.32, "HSE06-D3(BJ)": 0.52}, "dipole_e_Å": -0.3}, {"state": "the surface after the step", "is": "a minimum", "bonded_neighbours_Å": {"Si11": "P12 2.30, Si23 2.36, Si27 2.36", "Si15": "Si16 2.31, Si27 2.32, Si31 2.33"}, "loewdin_charges_e": {"Si11": 0.16, "Si15": 0.22, "mean of all atoms": 0.04}, "moments_muB": {"cell": 1.0, "Si11": 0.55}, "gap_eV": {"r²SCAN+rVV10": 0.59, "HSE06-D3(BJ)": 0.95}, "band_edges_from_the_vacuum_eV": {"r²SCAN+rVV10": {"highest_filled": -5.33, "lowest_empty": -4.73}, "HSE06-D3(BJ)": {"highest_filled": -5.48, "lowest_empty": -4.53}}, "dipole_e_Å": -0.34}, {"state": "the leaving gas", "is": "a molecule of H₂", "lengths_Å": {"H145–H146": 0.74}, "stiff_vibrations_per_cm": [4430], "bonded_neighbours_Å": {"H145": "H146 0.74", "H146": "H145 0.74"}, "loewdin_charges_e": {"H145": 0.04, "H146": 0.04, "mean of all atoms": 0.04}, "homo_lumo_gap_eV": {"r²SCAN+rVV10": 10.91, "HSE06-D3(BJ)": 11.48}}]}, "structures": {"about": "Positions in Å of the reacting groups and the atoms that hold them, with the vacuum along +z. The slab is periodic in its plane, so two bonded atoms may be printed a cell apart. The minima and saddles are r²SCAN+rVV10's.", "the path's start": "Si11 8.55 7.67 14.93; P12 10.89 7.70 15.06; Si15 8.44 11.51 14.99; Si16 10.83 11.49 14.91; Si23 7.85 5.72 13.80; Si27 7.83 9.60 13.76; Si31 7.79 13.41 13.77; H145 8.11 7.70 16.36; H146 7.90 11.52 16.38", "the saddle": "Si11 8.59 7.73 14.73; P12 10.88 7.70 15.04; Si15 8.41 11.45 15.06; Si16 10.76 11.49 14.85; Si23 7.83 5.68 13.82; Si27 7.81 9.65 13.69; Si31 7.79 13.37 13.82; H145 8.27 8.99 16.55; H146 8.23 9.79 16.62", "the path's end": "Si11 8.57 7.69 14.58; P12 10.81 7.69 15.03; Si15 8.32 11.53 15.22; Si16 10.54 11.53 14.56; Si23 7.81 5.65 13.77; Si27 7.81 9.72 13.78; Si31 7.79 13.36 13.80; H145 7.50 8.69 17.62; H146 7.50 9.41 17.44"}, "notes_on_the_results": {"doubts": ["In at least one state a bare dimer is flat, with opposed spins, where the clean face's are buckled. "]}, "run_times": ["relaxations with the learned potential PET-MAD and D3(BJ) (146 atoms): 96 s on 8 vCPUs (AMD EPYC).", "r²SCAN+rVV10 relaxation in our DFT code, with the learned potential PET-MAD choosing the steps, 6 runs (144 to 146 atoms): 179 to 780 s each on 16 vCPUs (AMD EPYC, Intel Xeon).", "r²SCAN+rVV10 single point in our DFT code, with a search for lower electronic states, 9 runs (144 to 146 atoms): 106 to 239 s each on 16 vCPUs (AMD EPYC).", "search for the step's paths with the learned potential PET-MAD and D3(BJ) (146 atoms): 801 s on 16 vCPUs (AMD EPYC).", "r²SCAN+rVV10 search for saddles and their ends in our DFT code, with the learned potential PET-MAD choosing the steps (146 atoms): 1,365 s on 16 vCPUs (AMD EPYC).", "r²SCAN+rVV10 relaxation of a molecule in our DFT code, with the learned potential PET-MAD choosing the steps (2 atoms): 17 s on 8 vCPUs (Intel Xeon).", "r²SCAN+rVV10 single point of a molecule in our DFT code, with a search for lower electronic states (2 atoms): 14 s on 8 vCPUs (AMD EPYC).", "rev-vdW-DF2 single point of a molecule in our DFT code, with a search for lower electronic states (2 atoms): 9 s on 8 vCPUs (AMD EPYC).", "RPBE single point of a molecule in our DFT code, with a search for lower electronic states (2 atoms): 5 s on 8 vCPUs (AMD EPYC).", "HSE06-D3(BJ) single point of a molecule in our DFT code, with a search for lower electronic states (2 atoms): 13 s on 8 vCPUs (AMD EPYC).", "rev-vdW-DF2 single point in our DFT code, with a search for lower electronic states (146 atoms): 89 s on 16 vCPUs (AMD EPYC).", "RPBE single point in our DFT code, with a search for lower electronic states (146 atoms): 69 s on 16 vCPUs (AMD EPYC).", "HSE06-D3(BJ) single point in our DFT code, with a search for lower electronic states (146 atoms): 18 s on one H200.", "rev-vdW-DF2 single points on 3 structures in our DFT code, with a search for lower electronic states (146 atoms): 454 s on 16 vCPUs (Intel Xeon).", "RPBE single points on 3 structures in our DFT code, with a search for lower electronic states (146 atoms): 194 s on 16 vCPUs (AMD EPYC).", "HSE06-D3(BJ) single points on 3 structures in our DFT code, with a search for lower electronic states (146 atoms): 64 s on one H200.", "r²SCAN+rVV10 force constants by finite differences in our DFT code, 4 runs (144 to 146 atoms): 860 to 1,221 s each on 16 vCPUs (AMD EPYC).", "r²SCAN+rVV10 force constants by finite differences in our DFT code (2 atoms): 21 s on 8 vCPUs (AMD EPYC)."]}